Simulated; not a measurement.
{"formula": "NaBr·2H2O", "space_group": "P2_1/c", "property": "point defect", "of": {"defect": "O vacancy", "site": ["O", "4e", 0.2073, 0.6851, 0.8303]}, "method": {"name": "HSE06 supercell at one k-point, with the atoms held where r²SCAN+rVV10 left them after a search in PBEsol, and corrected for its size", "program": "VASP 6.6.1, with our DFT code for the band gap and the permittivities, and pydefect 0.10.1 for the correction", "known_error": "Seven anion vacancies' levels were 0.5 eV from measured ones on average."}, "notes": ["Only the nearest neighbours are listed, so longer bonds may be left out.", "The remaining notes are on the crystal's structure and ground state.", "The gap in r²SCAN+rVV10 is typically 20 to 30% too narrow, by our tests."], "caution": "Some of these results are doubtful; see the notes after them.", "structure": {"cell": {"a": 6.553, "b": 10.271, "c": 6.637, "beta": 115.31}, "sites": [["Na", "4e", 0.0099, 0.1674, 0.4533], ["O", "4e", 0.2073, 0.6851, 0.8303], ["O", "4e", 0.2211, 0.0115, 0.7234], ["H", "4e", 0.2183, 0.5969, 0.7807], ["H", "4e", 0.2434, 0.0405, 0.8714], ["H", "4e", 0.3609, 0.7036, 0.9373], ["H", "4e", 0.3707, 0.5135, 0.2392], ["Br", "4e", 0.2948, 0.1195, 0.2182]], "relaxed_in": "r²SCAN+rVV10", "starting_structure": "a calculated one from the Materials Project"}, "values": {"host_band_gap_eV": 5.74, "stable_charges": [2, 0], "further_charges_may_be_stable": true, "transition_levels": [{"charges": "+2/0", "above_valence_band_eV": 1.18, "below_conduction_band_eV": 4.56}]}, "ground_state": {"method": "r²SCAN+rVV10", "program": "our DFT code", "energy_above_hull_meV_per_atom": 0, "magnetic_order": "none"}, "notes_on_the_results": {"notes": ["Charges from +2 to 0 were calculated, in a supercell of 96 atoms whose images lie 10.3 Å apart. There, at one mean-value k-point, away from Γ, VASP relaxed nine defect structures with PBEsol, and then, with r²SCAN+rVV10, the best at each charge that the defect held. A relaxation stops, often at its first step in the second functional, once it is predicted to gain under 4 meV more in the first or 8 meV in the second, and that gain is counted. One that runs out of steps may have up to 50 meV left. The size correction (after Kumagai and Oba) uses a static permittivity of 4.0 to 5.4 by axis. Of two sites it is on the one that is lowest at a charge of +2, by 0.04 eV in PBEsol. Its other charges were started only there, and on another site its levels may differ.", "VASP then ran HSE06 on three of the defect's structures and on the perfect cell, with the atoms held. Those are the states that were stable in r²SCAN or might become so, and the hybrid hasn't tested any other charge. The valence-band top is the perfect cell's highest level, moved by r²SCAN's step from its k-point to the true top, and the gap of 5.7 eV is HSE06's by our DFT code.", "As the Fermi level rises through the gap, the defect's charge goes from +2 to 0. (+2/0) lies 1.18 eV above the valence-band top and 4.56 eV below the conduction-band bottom. It takes more than one electron at once (negative U), and there the charge +1 lies 1.25 eV higher. No negative state was found to be stable in the gap.", "Counting from the valence-band top, the study from r²SCAN+rVV10's energies, in the same gap, has (+2/0) at 1.03 eV.", "At a charge of +2, one Br atom nearby moves 2.3 Å towards the site, and then has 1 H at 1.52 Å. At a charge of 0, its 2 nearest H (at first 0.97 Å away) move about 0.55 Å inwards.", "No run was made at a negative charge, since the search stops where PBEsol shows no level of the defect's own for more electrons, so such a state isn't ruled out.", "In the study in r²SCAN, the last hole at a charge of +2 is bound hardly more deeply, if at all, than one that traps itself in the perfect crystal, which gains 1.37 eV with its self-interaction avoided. So it may belong or pass to the host, and that charge may not be stable. HSE06 often makes so wide a gap too narrow, by a few tenths of an eV or, in the widest, by over 2 eV, so levels may lie further from one edge or both than is given, and one just inside the true gap may be missed."]}, "run_times": {"this_property": ["Our DFT code, r²SCAN single point (32 atoms, 24 k-points): 12 s on 4 vCPUs (AMD EPYC).", "Our DFT code, r²SCAN single point (32 atoms, 96 k-points): 10 s on 16 vCPUs (AMD EPYC).", "Our DFT code, r²SCAN single point with band energies, 3 runs (32 atoms, 24 k-points): from 6 s (bands at 20 k-points) to 9 s (bands at 86 k-points) on 16 vCPUs (AMD EPYC), summing to 23 s.", "Our DFT code, HSE06 single point with band energies (32 atoms, 20 k-points, bands at 2 k-points): 92 s on 16 vCPUs (Intel Xeon).", "Our DFT code, r²SCAN single point with band energies (32 atoms, 48 k-points, bands at 4 k-points): 5 s on 16 vCPUs (AMD EPYC).", "Our DFT code, r²SCAN DFPT Γ-point phonons, permittivity and Born charges with their ground state (32 atoms, 24 k-points, further k-points of its own for the field's response): 45 s on 16 vCPUs (Intel Xeon).", "pydefect, finite-size charge corrections, 9 runs: 2 to 3 s each on 4 vCPUs, summing to 19 s.", "Its runs, timed or not, include those on the perfect crystal, and the semilocal search for the defect's structures."]}}